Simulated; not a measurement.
{"fragment": "AlF2I", "formula": "AlF2I", "face": "RhAl(110)", "about": "Part of a network of reactions for the thermal atomic layer deposition of RhAl on itself. The slab was cut from the crystal at rev-vdW-DF2's lattice (a = 2.990 Å), and is 6.4 Å thick, with its lowest 50% of atoms held and Al and Rh outermost. In rev-vdW-DF2 it had the lowest surface energy of 8 endings of 5 low-index faces that aren't polar, each in its smallest cell, at chemical potentials midway between those of the film's equilibria with its two neighbouring solids. In rev-vdW-DF2's tests of this slab with Cl, CO and an adatom, a finer k-mesh than the energies' moved an energy of adsorption by up to 0.04 eV (2.3%), a wider cell (where the site was the same) by 0.009 eV (0.5%), and more held layers by 0.06 eV (3.7%), where the percentages are of those energies' mean size.", "method": "Plane-wave PAW DFT. rev-vdW-DF2 made the structures and vibrations, from starts that learned potentials proposed, and r²SCAN+rVV10, optB88-vdW and RPBE are single points on those structures. optB88-vdW is close kin to rev-vdW-DF2, so their agreement shows little, and RPBE has no dispersion, so it binds large fragments too weakly. A star marks what is adsorbed. Each fragment is alone in its cell on a clean face, where a film that grows is crowded and rough. Energies are electronic, with no zero-point energy unless they say so. The slab is Al32Rh32, with its lowest 32 atoms held, in a cell of 1.01 nm² by 25 Å, with a dipole correction. Its k-mesh is 2×2 shifted for structures and 3×3 for energies, which are extrapolated from a Gaussian smearing of 0.2 eV. Each energy had a search for lower electronic states. rev-vdW-DF2's also tested for a magnet, and the other methods have spin only where it found one. Free molecules and solids were relaxed in rev-vdW-DF2 too, in cells and meshes of their own, and each method has one cutoff for them and the slab. Atoms count as bonded within 1.22 times the sum of their covalent radii plus 0.1 Å, and hollows of different stacking aren't told apart. Wavenumbers are with the slab held still, so by the reduced mass the stretch of a bond to one of its atoms is too low, by up to about half where that atom is much the lighter.", "search": "The learned potential PET-MAD relaxed 112 starts, which were made by docking it at random sites. It then tried 64 changes to the lowest. Another learned potential relaxed 144 more starts. DFT relaxed 4 of the proposed structures.", "known_errors": ["Against 9 binding energies of H, O and small molecules on Ru, Rh and Ir, derived from measurements, the mean absolute error was 0.33 eV (29% of the mean size) in rev-vdW-DF2, 0.49 (43%) in r²SCAN+rVV10, 0.33 (29%) in optB88-vdW and 0.29 (25%) in RPBE. In rev-vdW-DF2, all of them were too strong. RPBE's error is mostly that of NH₃ and two alkanes, which it binds too weakly or not at all. In rev-vdW-DF2, 7 differences between them of over 0.2 eV (0.61 on average) were 25% off, and 100% had the right sign. So rev-vdW-DF2 missed our pass mark (0.2 eV and 25%, with differences under 50% off and 85% right in sign). Trends between faces are barely tested. No measured case had a halogen, a precursor or a large ligand, or was on Mo or a compound.", "In all 26 whole reactions that were checked against tabulated enthalpies (of metal halides, carbonyls and RuO₄), all four methods put the way from the gaseous precursor to the film too far uphill, by a mean 1.6 to 1.9 eV a molecule (47% to 57% of the mean size). Their spread doesn't show this error, and how it's shared among the steps is unknown.", "A random 75 early fragments were searched again, about three times as hard and from another seed. In rev-vdW-DF2 that found a state over 0.1 eV lower (3% of a mean formation energy) in 6 of them, by at most 0.8 eV. The larger ones among them had had about 50 to 65 starts on PET-MAD, where later ones have 112."], "first_starts_that_became_something_else_on_PET-MAD": {"AlF2* + I*": 104}, "adsorption_energy_eV": {"reaction": "AlF2I(g) → AlF2I*", "rev-vdW-DF2": -2.04, "r²SCAN+rVV10": -2.3, "optB88-vdW": -2.13, "RPBE": -1.26, "range": "1.04 eV, 54% of their mean size (0.26 eV without RPBE)", "signs": "agree"}, "formation_energy_eV": {"reaction": "Al(solid) + 2 HF(g) + HI(g) → AlF2I* + 1.5 H2(g)", "rev-vdW-DF2": -5.42, "r²SCAN+rVV10": -5.77, "optB88-vdW": -5.82, "RPBE": -4.5, "range": "1.32 eV, 25% of their mean size (0.40 eV without RPBE)", "signs": "agree"}, "desorption": {"about": "Whole, by detailed balance with an ideal gas, assuming that every collision sticks with no barrier, on 15 sites a nm². It may react sooner. The adsorbate's atoms vibrate harmonically on a rigid slab, with imaginary modes and those under 50 cm⁻¹ raised to that, which understates the entropy of what is loosely bound.", "°C": [200, 300, 400], "rev-vdW-DF2_zero_point_change_on_adsorbing_eV": 0.02, "free_energy_of_adsorption_at_10_Pa_eV": {"rev-vdW-DF2": [-0.66, -0.38, -0.11], "r²SCAN+rVV10": [-0.92, -0.64, -0.37], "optB88-vdW": [-0.75, -0.47, -0.2], "RPBE": [0.13, 0.4, 0.68]}, "log10_rate_constant_per_s": {"rev-vdW-DF2": [-3.2, 0.4, 2.9], "r²SCAN+rVV10": [-6.0, -1.9, 0.9], "optB88-vdW": [-4.2, -0.4, 2.2], "RPBE": [5.1, 7.3, 8.8], "range": [11.1, 9.2, 7.9], "range_without_RPBE": [2.8, 2.3, 2.0]}}, "in_rev-vdW-DF2": {"bonded": "Al to 2 Al and 1 Rh; F to 1 Al (×2)", "bonds_to_the_slab_Å": {"Al1–Rh(s)": [2.44], "Al1–Al(s)": [2.86, 2.86], "F2–Al(s)": [1.93], "F3–Al(s)": [1.93]}, "own_bonds_Å": {"Al1–F2": 1.82, "Al1–F3": 1.82, "Al1–I4": 2.49}, "bader_charge_e": -0.39, "bader_charges_e": {"Al1": 2.21, "F2": -0.95, "F3": -0.95, "I4": -0.71}, "work_function_eV": {"clean": 5.05, "with_it": 5.54}, "d_band_centre_of_the_bonded_atoms_when_clean_eV": -1.61, "largest_move_of_a_slab_atom_Å": 0.2, "wavenumbers_cm-1": "22 25 86 113 163 163 227 275 317 420 497 509", "structure_Å": "Al1 0.00 0.00 2.14; F2 1.78 0.37 2.10; F3 0.25 -1.80 2.10; I4 -1.09 0.77 4.25; Al(s) 2.06 0.40 0.20; Al(s) 0.31 -2.08 0.20; Rh(s) -0.57 0.40 -0.19"}, "doubts": ["Some of these results are doubtful; see the notes after them."], "notes_on_the_results": {"doubts": ["It has a pose 0.78 eV lower in rev-vdW-DF2 that counts as broken, though its Al–I distance is only 3.48 Å, so its energy depends on where a bond is taken to end.", "In DFT 3 of its 4 starts didn't stay whole, and the lowest of those became AlF2* + I*, so this minimum may be a high and short-lived one, whose energy is no guide to how strongly the face binds it."]}, "run_times": ["a search for a fragment's poses with the learned potential PET-MAD (68 atoms): 271 s on 16 vCPUs (Intel Xeon).", "relaxations with a learned potential, and not DFT (68 atoms): 25 s on one shared H100.", "rev-vdW-DF2 relaxation of a slab, 5 runs (64 to 68 atoms): 21 to 95 s each on 16 vCPUs (AMD EPYC, Intel Xeon).", "rev-vdW-DF2 single point on a slab, with a search for lower electronic states, 3 runs (64 to 68 atoms): 12 to 194 s each on 16 vCPUs (AMD EPYC).", "r²SCAN+rVV10 single point on a slab, with a search for lower electronic states, 2 runs (64 to 68 atoms): 72 to 83 s each on 16 vCPUs (AMD EPYC).", "optB88-vdW single point on a slab, with a search for lower electronic states, 2 runs (64 to 68 atoms): 21 to 46 s each on 16 vCPUs (AMD EPYC).", "RPBE single point on a slab, with a search for lower electronic states, 2 runs (64 to 68 atoms): 18 to 26 s each on 16 vCPUs (AMD EPYC).", "rev-vdW-DF2 force constants of an adsorbate by finite differences in the DFT code (68 atoms): 342 s on 16 vCPUs (Intel Xeon)."]}